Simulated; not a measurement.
{"formula": "Sr3IrIn3", "space_group": "C2/m", "property": "Mössbauer parameters", "of": {"nucleus": "193Ir"}, "method": {"name": "r²SCAN", "program": "dft", "known_error": "These runs use's own PAW data, which differ from the ground state's."}, "notes": ["Spin–orbit coupling is left out, which can move the gradients at and beside Ir and In. In our tests it moved some heavy elements' by next to nothing, and Bi's in Bi₂Se₃ by over half."], "values": {"sites": {"Ir": {"isomer_shift_mm_per_s": 0.61, "quadrupole_splitting_mm_per_s": -2.38, "Vzz_1e21_V_per_m2": -15.4, "asymmetry": 0.12, "Vzz_axis": "towards a neighbouring In"}}}, "structure": {"cell": {"a": 12.345, "b": 4.352, "c": 16.804, "beta": 107.39}, "sites": [["Sr", "4i", 0.0173, 0, 0.3899], ["Sr", "4i", 0.1147, 0, 0.9194], ["Sr", "4i", 0.245, 0, 0.2483], ["Ir", "4i", 0.287, 0, 0.6208], ["In", "4i", 0.32, 0, 0.4622], ["In", "4i", 0.3952, 0, 0.9209], ["In", "4i", 0.4692, 0, 0.7619]], "relaxed_in": "r²SCAN", "starting_structure": "a calculated one from the Alexandria database"}, "ground_state": {"method": "r²SCAN", "program": "dft", "energy_above_hull_meV_per_atom": 37, "magnetic_order": "none"}, "notes_on_the_results": {"notes": ["The parameters are for atoms at rest. Velocities are for the γ ray of 73 keV. The splitting has the sign of eQVzz, for the ground level's tabulated quadrupole moment Q of +751 mb (Stone, IAEA, INDC(NDS)-0833, 2021).", "By Löwdin's projections in the DFT code, Ir's d orbitals hold 8.27 electrons, and dxy + dx²−y² − (dxz + dyz)/2 − dz² is +0.13, with z along the axis of Vzz. These counts move charge from anions to cations, so they compare only between sites with like neighbours, and to about 0.03 electron. A positive imbalance makes Vzz more positive, but uneven p orbitals, which aren't counted, often outweigh it.", "The isomer shift is against Ir metal, from the density at the nucleus by a straight line that is fitted to the measured shifts of 7 sites. So few sites make the known error itself unsure, and five of them are complex ions, which we calculated in salts of our own choice."]}, "run_times": {"this_property": ["r²SCAN single point with electric field gradients (14 atoms, 480 k-points): 34 s on 16 vCPUs (Intel Xeon).", "r²SCAN single point with electric field gradients on a coarser k-mesh as a check (14 atoms, 225 k-points): 88 s on 4 vCPUs (Intel Xeon).", "r²SCAN single point (14 atoms, 225 k-points): 34 s on 16 vCPUs (Intel Xeon).", "Together these used 24 vCPU-minutes."]}}